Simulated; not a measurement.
{"formula": "K2LiCrCl6", "space_group": "P-3m1", "property": "magnetic ordering temperature, exchange couplings and magnons", "method": {"name": "r²SCAN+U+rVV10 (U = 1 eV on Cr) fit to collinear orders' energies, with a classical Monte Carlo", "program": "The DFT code and UppASD 6.0.2", "known_error": "On oxides and fluorides with a U it was mostly too low, and came within a quarter of the measured ordering temperature for 7 of 9 in our first test but only 1 of 11 in a second, where it gave 0.1 to 2 times the measured one, and it was far too high for a ferromagnetic iodide."}, "notes": ["These values belong to the calculated collinear order, which may well not be the real one, and another order would have others.", "The couplings are from the energies of collinear orders, with the relaxed crystal held. 12 runs were made, in cells of up to 40 atoms. The k-meshes have 12 to 36 points.", "The model leaves out anisotropy, which can hold a collinear order against a small gain.", "The Curie–Weiss temperature is much rougher than an ordering temperature, and can have the wrong sign where couplings compete.", "A coupling's neighbours are the number of such pairs that an atom of its first site has, on average.", "With the same couplings, quantum spins S would have mean-field and Curie–Weiss temperatures (S + 1)/S times as large as these classical ones.", "With a U the couplings and magnons may still be too strong. Classical spins order too low, which can hide that in the temperature.", "The remaining notes are on the crystal's structure and ground state.", "In our tests on five chlorides and bromides, the gap in r²SCAN with a U was up to 1.5 eV too narrow.", "r²SCAN+U+rVV10 can choose the wrong magnetic order, or give one to a crystal that really has none."], "caution": "Some of these results are doubtful; see the notes after them.", "structure": {"cell": {"a": 6.783, "c": 5.923}, "sites": [["K", "2d", "1/3", "2/3", 0.28], ["Li", "1a", 0, 0, 0], ["Cr", "1b", 0, 0, 0.5], ["Cl", "6i", 0.1623, 0.8377, 0.733]], "relaxed_in": "r²SCAN+U+rVV10 (U = 1 eV on Cr)", "starting_structure": "a calculated one, made by putting other elements into a structure from the Materials Project or the Crystallography Open Database and relaxing it with the learned potential PET-OMat"}, "values": {"neel_temperature_K": null, "mean_field_temperature_K": null, "curie_weiss_temperature_K": -11, "model_keeps_the_order": false, "magnon_bandwidth_meV": null, "mean_spins_with_what_they_induce_μB": {"Cr": 3.0}, "chief_couplings": [{"pair": "Cr–Cr", "distance_Å": 5.92, "neighbours": 2, "spins": "opposed", "J_meV": -0.25}, {"pair": "Cr–Cr", "distance_Å": 6.78, "neighbours": 6, "spins": "67% opposed", "J_meV": -0.38}, {"pair": "Cr–Cr", "distance_Å": 9.01, "neighbours": 12, "spins": "33% opposed", "J_meV": 0.0}]}, "ground_state": {"method": "r²SCAN+U+rVV10", "program": "dft", "energy_above_hull_meV_per_atom": 0, "magnetic_order": "antiferromagnetic"}, "notes_on_the_results": {"notes": ["They are fitted to E = −Σ J e·e over pairs of unit vectors, so a positive J favours parallel spins. There are 3 couplings, out to 9.0 Å, which take in those of longer bonds. The fit misses the energies by 0.00 meV per spin, where those energies span 2.0 meV per spin.", "All of one atom's couplings add up to: Cr +1.27 meV. In such a sum each counts as positive where it favours this order. In the model, parallel spins lie 2.0 meV per spin above this order, with the structure held.", "Cooled in UppASD, the model ends in a spiral or canted state, 0.19 meV per spin below this order. That gain is 23.2% of the cooled state's energy. In that state the Cr–Cr pairs at 6.78 Å that are parallel in this order have a mean cosine of −0.50, and the Cr–Cr pairs at 6.78 Å that are opposed in this order have a mean cosine of −0.50.", "In a classical Monte Carlo (UppASD) the cooled state orders at 3.6 K, against 6.4 K in mean field. Since that state isn't the collinear order that was calculated, neither of its temperatures is given as a value."]}, "run_times": {"this_property": ["r²SCAN+U+rVV10 single point, 12 runs (spin-polarised): from 5 s (20 atoms, 36 k-points) to 38 s (40 atoms, 12 k-points) on 16 vCPUs, summing to 3.3 min.", "UppASD, classical Heisenberg Monte Carlo temperature scan with the model's ground state (2 spins and 20 couplings per cell, supercells of some thousands of spins): 26 s on 16 vCPUs (AMD EPYC).", "Together these used 60 vCPU-minutes."]}}